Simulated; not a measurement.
{"formula": "Sc2ZrIn3", "space_group": "P4/mmm", "property": "electric field gradients and quadrupole couplings", "method": {"name": "r²SCAN", "program": "dft", "known_error": "In our tests on 74 crystals, none a known magnet or with a U, 83 quadrupole couplings lay typically 10% from the measured ones, but small ones can be far off, and in four salts with nearly degenerate d orbitals Fe's Mössbauer splittings were mostly 1.6 to 3 times too large."}, "notes": ["The gradients are for atoms at rest. Vzz is the tensor's principal value of largest size. A coupling is the size of eQVzz/h, for the isotope's tabulated quadrupole moment Q (Stone, IAEA, INDC(NDS)-0833, 2021). A site's number counts its element's sites in the structure's order.", "Spin–orbit coupling is left out, which can move the gradients at and beside In. In our tests it moved some heavy elements' by next to nothing, and Bi's in Bi₂Se₃ by over half.", "The gradients are those of the magnetic state, whose order, uneven filling of the orbitals or slight distortion can give a site a gradient or an asymmetry that the structure's symmetry forbids. Where it makes a site's atoms differ, the largest is given. An NQR line leaves out the hyperfine field of that order, which would split it.", "The remaining notes are on the crystal's structure and ground state.", "r²SCAN can give a metal moments that are too large, or that the real one lacks, and can choose the wrong order."], "caution": "Some of these results are doubtful; see the notes after them.", "values": {"sites": {"Sc": {"Vzz_1e21_V_per_m2": 1.11, "asymmetry": 0.0, "isotope": "45Sc", "quadrupole_coupling_size_MHz": 5.9, "highest_NQR_line_MHz": 1.26}, "Zr": {"Vzz_1e21_V_per_m2": 5.06, "asymmetry": 0.0, "isotope": "91Zr", "quadrupole_coupling_size_MHz": 21.5, "highest_NQR_line_MHz": 6.46}, "In1": {"Vzz_1e21_V_per_m2": -14.2, "asymmetry": 0.0, "Vzz_axis": "along c", "isotope": "115In", "quadrupole_coupling_size_MHz": 264, "highest_NQR_line_MHz": 44.0}, "In2": {"Vzz_1e21_V_per_m2": -14.3, "asymmetry": 0.0, "Vzz_axis": "along c", "isotope": "115In", "quadrupole_coupling_size_MHz": 266, "highest_NQR_line_MHz": 44.4}}}, "structure": {"cell": {"a": 3.164, "c": 13.251}, "sites": [["Sc", "2g", 0, 0, 0.332], ["Zr", "1a", 0, 0, 0], ["In", "1d", 0.5, 0.5, 0.5], ["In", "2h", 0.5, 0.5, 0.1669]], "relaxed_in": "r²SCAN", "starting_structure": "a calculated one from the Alexandria database"}, "ground_state": {"method": "r²SCAN", "program": "dft", "energy_above_hull_meV_per_atom": 1, "magnetic_order": "antiferromagnetic", "kind_of_order_is_decided_in_this_method": false}, "notes_on_the_results": {"notes": ["By Löwdin's projections, In1's p orbital along the axis of Vzz holds 1.04 electrons, and the two across it 0.75 each on average; In2's p orbital along the axis of Vzz holds 1.00 electrons, and the two across it 0.74 each on average. These counts move charge from anions to cations, so they compare only between sites with like neighbours, and to about 0.03 electron. In our tests such counts followed large changes of a gradient, but not always those of about 10%.", "At Sc and Zr, a coarser mesh of k-points may change the gradient by up to a quarter, or by 0.04 × 10²¹ V/m² where it is small.", "The remaining notes are on the crystal's structure and ground state.", "The magnetic order is undecided, since the lowest states are too close to rank with confidence."]}, "run_times": {"this_property": ["r²SCAN single point with electric field gradients, 2 runs (6 atoms, spin-polarised): 37 s (1,452 k-points) and 52 s (2,888 k-points) on 16 vCPUs (AMD EPYC).", "r²SCAN single point (6 atoms, 676 k-points, spin-polarised): 85 s on 4 vCPUs (AMD EPYC).", "Together these used 29 vCPU-minutes."]}}